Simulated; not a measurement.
{"material": "amorphous La₀.₉Sc₀.₁O₁.₅ on Ga₂AsP", "family": "amorphous insulators on silicon, germanium and other cubic channels", "design": {"channel": "Ga2AsP", "host": "La", "guest": "Sc", "share": 0.1, "nitrogen": 0}, "what": "one periodic stack of partly crystallised La₀.₉Sc₀.₁O₁.₅ and Ga₂AsP(001), with two interfaces", "formula": "Ga48La40Sc4As20O78P20", "method": "A stack is periodic, with two abrupt interfaces on Ga₂AsP(001), and has no native oxide, interlayer, hydrogen or fixed charge. Both of the channel's faces end in Ga. The insulator has just enough extra anions to take the electrons of the faces' cut bonds. The channel is an unstrained, ordered cell of eight atoms, and not a random alloy. The insulator was melted and quenched between the faces by the learned potential PET-MAD, with every mass set to 25 u, under restraints that keep the channel whole, its back bonds free of anions, the anions apart and the film unpolarised. Then r²SCAN relaxed it for up to about eight steps at one k-point, with the channel's inner planes held, and lined up the two sides by the potentials at their atoms. The insulator's edges are medians over 6 cells of the glass alone, which PET-MAD quenched and r²SCAN relaxed. They are from PBE0 with 1/ε∞ of exact exchange, in one snapshot of PET-MAD's zero-point and 300 K vibrations. The channel's edges are HSE06's at r²SCAN's lattice, with the valence edge raised as spin–orbit coupling raises r²SCAN's. The code is our DFT code, but for the channel's lattice and spin–orbit shift and the glass's ε∞, which are VASP's.", "check_against_measurements": {"summary": "This method failed its check, against internal photoemission from one group on 12 channels and photoemission from seven groups on silicon. Between channels, a change in the insulator's conduction edge over the channel's valence edge was 0.68 eV off (root mean square), where 0.5 was allowed and predicting no change gives 0.70. A change of insulator was 0.69 eV off for electrons, against 0.64, and 0.87 for holes, against 0.92. Without silica, both were about twice as far off as predicting no change. Against internal photoemission, the conduction edges of insulators other than silica lay 0.5 eV too low on silicon, on average, and 0.5 eV too high on germanium. Barriers for holes were 0.7 eV too high on average, and Al₂O₃'s and HfO₂'s on silicon 0.9 to 2.3 eV too high. Nine of the alloy channels weren't compared, SiGe among them. The channel's gap, which the barrier for electrons subtracts, is unchecked, as are the density, the permittivity and the bonds.", "properties": {}}, "caveats": ["The potential feels no long-range field, and it sets where the ions near the interface end up, and so the interface's dipole. Melting eight pairs again in r²SCAN moved their mean barriers by up to 0.7 eV, and the standard errors leave that out.", "A stack has a gap if r²SCAN gives it over 0.3 eV at its one k-point. The others are averaged in, and the mean is unsound if they are the majority.", "By our own rule, a cell is partly crystallised if its cations' strongest Bragg peak is over half a perfect crystal's. Glassy ones have 0.15 to 0.4 of it, and some lie between.", "The hybrid's gaps of these glasses can miss those of real films by about 2 eV either way. Silica's is 9.9 eV against a measured 8.9 (Afanas'ev and Stesmans, 2000)."], "this_stack": {"electron_barrier_ev": 1.303, "hole_barrier_ev": 1.874, "r2scan_gap_at_one_k_point_ev": 2.094}, "mean_of_all_stacks": {"electron_barrier_ev": 1.452, "hole_barrier_ev": 1.725, "percent_with_a_gap": 90.0}, "partly_crystallised": true, "strongest_bragg_peak_of_the_cations": 0.539, "mean_atom_of_the_channel_faces": {"bonds_to_insulator_anions": 1.938, "bonds_to_insulator_cations": 0.0, "bonds_along_the_face": 0.0, "share_with_under_four_bonds": 0.062}, "largest_force_left_ev_angstrom": 0.104, "quench_ps": 13.8, "structure_from_learned_potential": {"lattice_angstrom": [[11.115, 0.0, 0.0], [0.0, 11.115, 0.0], [0.0, 0.0, 33.536]], "sites_fractional": [["Ga", 0.0346, 0.0183, 0.4198], ["Ga", 0.2213, 0.2228, 0.4018], ["Ga", 0.9893, 0.4859, 0.4201], ["Ga", 0.271, 0.7723, 0.4137], ["Ga", 0.4974, 0.9752, 0.4123], ["Ga", 0.7734, 0.2685, 0.4117], ["Ga", 0.5023, 0.5116, 0.4188], ["Ga", 0.7232, 0.724, 0.4176], ["P", 0.1217, 0.3827, 0.374], ["As", 0.3893, 0.1268, 0.3724], ["P", 0.1277, 0.8784, 0.3746], ["As", 0.3771, 0.6261, 0.3735], ["P", 0.6235, 0.3778, 0.3759], ["As", 0.8824, 0.1179, 0.3755], ["P", 0.6292, 0.8662, 0.3729], ["As", 0.8796, 0.6274, 0.3771], ["Ga", 0.0018, 0.2487, 0.3316], ["Ga", 0.2479, 0.0009, 0.3317], ["Ga", 0.0052, 0.7528, 0.333], ["Ga", 0.247, 0.5033, 0.3317], ["Ga", 0.5109, 0.2568, 0.331], ["Ga", 0.7479, 0.0, 0.3323], ["Ga", 0.5042, 0.7481, 0.3307], ["Ga", 0.748, 0.5029, 0.3334], ["P", 0.125, 0.125, 0.29], ["As", 0.375, 0.375, 0.29], ["P", 0.125, 0.625, 0.29], ["As", 0.375, 0.875, 0.29], ["P", 0.625, 0.125, 0.29], ["As", 0.875, 0.375, 0.29], ["P", 0.625, 0.625, 0.29], ["As", 0.875, 0.875, 0.29], ["Ga", 0.0044, 0.0, 0.2486], ["Ga", 0.2456, 0.25, 0.2486], ["Ga", 0.0044, 0.5, 0.2486], ["Ga", 0.2456, 0.75, 0.2486], ["Ga", 0.5044, 0.0, 0.2486], ["Ga", 0.7456, 0.25, 0.2486], ["Ga", 0.5044, 0.5, 0.2486], ["Ga", 0.7456, 0.75, 0.2486], ["P", 0.125, 0.375, 0.2072], ["As", 0.375, 0.125, 0.2072], ["P", 0.125, 0.875, 0.2072], ["As", 0.375, 0.625, 0.2072], ["P", 0.625, 0.375, 0.2072], ["As", 0.875, 0.125, 0.2072], ["P", 0.625, 0.875, 0.2072], ["As", 0.875, 0.625, 0.2072], ["Ga", 0.0044, 0.25, 0.1657], ["Ga", 0.2456, 0.0, 0.1657], ["Ga", 0.0044, 0.75, 0.1657], ["Ga", 0.2456, 0.5, 0.1657], ["Ga", 0.5044, 0.25, 0.1657], ["Ga", 0.7456, 0.0, 0.1657], ["Ga", 0.5044, 0.75, 0.1657], ["Ga", 0.7456, 0.5, 0.1657], ["P", 0.125, 0.125, 0.1243], ["As", 0.375, 0.375, 0.1243], ["P", 0.125, 0.625, 0.1243], ["As", 0.375, 0.875, 0.1243], ["P", 0.625, 0.125, 0.1243], ["As", 0.875, 0.375, 0.1243], ["P", 0.625, 0.625, 0.1243], ["As", 0.875, 0.875, 0.1243], ["Ga", 0.0078, 0.9974, 0.0817], ["Ga", 0.2482, 0.2472, 0.0828], ["Ga", 0.0038, 0.5024, 0.0833], ["Ga", 0.2497, 0.7454, 0.082], ["Ga", 0.5023, 0.0011, 0.0833], ["Ga", 0.7528, 0.2429, 0.0827], ["Ga", 0.5088, 0.4963, 0.0824], ["Ga", 0.7464, 0.7491, 0.0829], ["P", 0.1259, 0.3741, 0.0426], ["As", 0.3767, 0.1248, 0.0395], ["P", 0.1307, 0.8733, 0.0394], ["As", 0.3787, 0.6169, 0.0389], ["P", 0.6354, 0.3706, 0.0422], ["As", 0.8809, 0.1188, 0.0373], ["P", 0.6226, 0.8742, 0.0425], ["As", 0.8795, 0.6302, 0.0404], ["Ga", 0.9987, 0.2685, 0.9992], ["Ga", 0.2709, 0.9771, 0.9982], ["Ga", 0.0222, 0.7383, 0.9977], ["Ga", 0.2289, 0.5055, 0.9996], ["Ga", 0.5277, 0.2358, 0.0014], ["Ga", 0.7271, 0.0056, 0.9995], ["Ga", 0.4936, 0.7627, 0.0004], ["Ga", 0.7758, 0.4778, 0.0027], ["O", 0.7297, 0.2155, 0.4624], ["Sc", 0.3686, 0.9793, 0.4901], ["O", 0.2586, 0.8798, 0.7897], ["O", 0.4638, 0.3063, 0.7316], ["O", 0.6311, 0.1275, 0.9761], ["O", 0.5869, 0.0121, 0.7974], ["La", 0.1967, 0.4639, 0.6486], ["O", 0.9011, 0.6194, 0.8804], ["O", 0.3974, 0.5835, 0.8809], ["O", 0.9707, 0.7937, 0.9492], ["La", 0.0523, 0.9368, 0.757], ["O", 0.3874, 0.8474, 0.883], ["La", 0.2526, 0.2836, 0.7479], ["O", 0.4522, 0.2092, 0.5975], ["O", 0.643, 0.3331, 0.8901], ["La", 0.7781, 0.9946, 0.8306], ["La", 0.7583, 0.4691, 0.8399], ["O", 0.8365, 0.2949, 0.6074], ["La", 0.0348, 0.4849, 0.9192], ["La", 0.0192, 0.2229, 0.8452], ["La", 0.7693, 0.0028, 0.4837], ["O", 0.231, 0.9631, 0.5279], ["O", 0.4584, 0.3093, 0.9592], ["O", 0.3689, 0.8918, 0.4345], ["O", 0.8876, 0.3768, 0.9776], ["O", 0.1305, 0.6818, 0.536], ["O", 0.1466, 0.1288, 0.4364], ["O", 0.047, 0.1241, 0.6153], ["O", 0.7513, 0.9319, 0.952], ["La", 0.8595, 0.0945, 0.6484], ["O", 0.4631, 0.7962, 0.7277], ["O", 0.938, 0.7344, 0.7241], ["O", 0.7692, 0.7938, 0.4649], ["O", 0.1568, 0.3557, 0.5875], ["Sc", 0.6865, 0.8981, 0.5975], ["O", 0.2674, 0.2666, 0.6732], ["La", 0.2832, 0.9969, 0.8505], ["La", 0.2911, 0.796, 0.5622], ["La", 0.5264, 0.7177, 0.8401], ["O", 0.3954, 0.6079, 0.5396], ["O", 0.0527, 0.2233, 0.9496], ["O", 0.3951, 0.5892, 0.7916], ["La", 0.4754, 0.2248, 0.6674], ["O", 0.2563, 0.4536, 0.9485], ["La", 0.2582, 0.5028, 0.8373], ["O", 0.8282, 0.8724, 0.6341], ["O", 0.6043, 0.3836, 0.6302], ["O", 0.3841, 0.872, 0.9773], ["La", 0.8233, 0.3782, 0.504], ["La", 0.0082, 0.5316, 0.7453], ["O", 0.9905, 0.9846, 0.6922], ["La", 0.1879, 0.0566, 0.6679], ["La", 0.5554, 0.4881, 0.7533], ["La", 0.8605, 0.247, 0.76], ["O", 0.1208, 0.6287, 0.7961], ["O", 0.3754, 0.1548, 0.5099], ["La", 0.7294, 0.7503, 0.7394], ["O", 0.8835, 0.0991, 0.8877], ["La", 0.2787, 0.6973, 0.7475], ["O", 0.2077, 0.4937, 0.7219], ["O", 0.1792, 0.3329, 0.8758], ["La", 0.0198, 0.7461, 0.8449], ["La", 0.7599, 0.7246, 0.9242], ["O", 0.6111, 0.619, 0.4414], ["La", 0.5342, 0.4846, 0.9255], ["La", 0.5422, 0.2122, 0.8321], ["La", 0.4124, 0.9982, 0.7551], ["La", 0.4047, 0.8249, 0.6592], ["La", 0.7867, 0.2464, 0.925], ["O", 0.5699, 0.4034, 0.8126], ["O", 0.2131, 0.7039, 0.4595], ["O", 0.1548, 0.622, 0.8828], ["Sc", 0.6352, 0.2456, 0.5889], ["O", 0.062, 0.3332, 0.7824], ["O", 0.96, 0.0844, 0.7931], ["O", 0.0913, 0.9409, 0.8719], ["O", 0.4264, 0.1115, 0.8892], ["Sc", 0.0016, 0.2684, 0.5826], ["O", 0.9093, 0.3605, 0.8811], ["La", 0.6013, 0.7226, 0.5093], ["O", 0.6722, 0.5875, 0.5523], ["O", 0.8705, 0.3823, 0.4347], ["O", 0.7172, 0.5331, 0.9558], ["O", 0.883, 0.8408, 0.7995], ["O", 0.4499, 0.8606, 0.5227], ["O", 0.66, 0.6513, 0.7899], ["O", 0.9678, 0.951, 0.4641], ["O", 0.6453, 0.603, 0.8781], ["O", 0.4142, 0.0335, 0.6864], ["O", 0.5506, 0.0342, 0.4607], ["O", 0.0273, 0.5368, 0.4707], ["La", 0.0216, 0.7512, 0.4843], ["O", 0.6923, 0.5822, 0.7035], ["La", 0.5175, 0.5634, 0.5953], ["O", 0.5332, 0.714, 0.9494], ["La", 0.2979, 0.7071, 0.9255], ["O", 0.723, 0.8986, 0.5399], ["O", 0.2852, 0.9501, 0.6141], ["O", 0.658, 0.8663, 0.8767], ["O", 0.8299, 0.4489, 0.7712], ["O", 0.3483, 0.1566, 0.8038], ["La", 0.2778, 0.1362, 0.5697], ["La", 0.7929, 0.4393, 0.6588], ["La", 0.5203, 0.2519, 0.4782], ["O", 0.1289, 0.6254, 0.978], ["O", 0.3362, 0.6216, 0.6348], ["O", 0.2158, 0.0319, 0.9498], ["O", 0.4168, 0.435, 0.4586], ["O", 0.9977, 0.5381, 0.6666], ["O", 0.1922, 0.8225, 0.6928], ["La", 0.999, 0.7755, 0.6632], ["O", 0.1988, 0.0855, 0.7362], ["O", 0.5505, 0.7807, 0.6098], ["La", 0.0084, 0.9953, 0.9332], ["O", 0.9483, 0.2547, 0.5272], ["La", 0.2452, 0.5334, 0.5001], ["La", 0.5328, 0.9582, 0.9233], ["La", 0.277, 0.2405, 0.9322], ["O", 0.8042, 0.26, 0.6931], ["O", 0.6422, 0.2941, 0.533], ["O", 0.7592, 0.2157, 0.8182], ["O", 0.6747, 0.0774, 0.613]]}, "structure_after_r2scan": {"lattice_angstrom": [[11.115, 0.0, 0.0], [0.0, 11.115, 0.0], [0.0, 0.0, 33.536]], "sites_fractional": [["Ga", 0.0289, 0.0198, 0.4188], ["Ga", 0.2198, 0.227, 0.4024], ["Ga", 0.9839, 0.4957, 0.4223], ["Ga", 0.2735, 0.769, 0.4119], ["Ga", 0.4936, 0.979, 0.4113], ["Ga", 0.7713, 0.2755, 0.414], ["Ga", 0.5037, 0.5038, 0.4172], ["Ga", 0.7133, 0.7266, 0.4143], ["P", 0.1169, 0.3853, 0.3746], ["As", 0.3849, 0.1289, 0.3714], ["P", 0.1263, 0.8773, 0.3744], ["As", 0.3779, 0.6224, 0.3723], ["P", 0.6254, 0.3775, 0.3742], ["As", 0.8788, 0.1237, 0.3757], ["P", 0.6231, 0.8699, 0.3705], ["As", 0.8756, 0.6301, 0.3763], ["Ga", 0.0022, 0.2498, 0.3322], ["Ga", 0.2459, 0.0, 0.3319], ["Ga", 0.0044, 0.7522, 0.3331], ["Ga", 0.2446, 0.5011, 0.3319], ["Ga", 0.5108, 0.2561, 0.3309], ["Ga", 0.7479, 0.0014, 0.3323], ["Ga", 0.5024, 0.7469, 0.3301], ["Ga", 0.7483, 0.5035, 0.3333], ["P", 0.125, 0.125, 0.29], ["As", 0.375, 0.375, 0.29], ["P", 0.125, 0.625, 0.29], ["As", 0.375, 0.875, 0.29], ["P", 0.625, 0.125, 0.29], ["As", 0.875, 0.375, 0.29], ["P", 0.625, 0.625, 0.29], ["As", 0.875, 0.875, 0.29], ["Ga", 0.0044, 0.0, 0.2486], ["Ga", 0.2456, 0.25, 0.2486], ["Ga", 0.0044, 0.5, 0.2486], ["Ga", 0.2456, 0.75, 0.2486], ["Ga", 0.5044, 0.0, 0.2486], ["Ga", 0.7456, 0.25, 0.2486], ["Ga", 0.5044, 0.5, 0.2486], ["Ga", 0.7456, 0.75, 0.2486], ["P", 0.125, 0.375, 0.2072], ["As", 0.375, 0.125, 0.2072], ["P", 0.125, 0.875, 0.2072], ["As", 0.375, 0.625, 0.2072], ["P", 0.625, 0.375, 0.2072], ["As", 0.875, 0.125, 0.2072], ["P", 0.625, 0.875, 0.2072], ["As", 0.875, 0.625, 0.2072], ["Ga", 0.0044, 0.25, 0.1657], ["Ga", 0.2456, 0.0, 0.1657], ["Ga", 0.0044, 0.75, 0.1657], ["Ga", 0.2456, 0.5, 0.1657], ["Ga", 0.5044, 0.25, 0.1657], ["Ga", 0.7456, 0.0, 0.1657], ["Ga", 0.5044, 0.75, 0.1657], ["Ga", 0.7456, 0.5, 0.1657], ["P", 0.125, 0.125, 0.1243], ["As", 0.375, 0.375, 0.1243], ["P", 0.125, 0.625, 0.1243], ["As", 0.375, 0.875, 0.1243], ["P", 0.625, 0.125, 0.1243], ["As", 0.875, 0.375, 0.1243], ["P", 0.625, 0.625, 0.1243], ["As", 0.875, 0.875, 0.1243], ["Ga", 0.0049, 0.9999, 0.0825], ["Ga", 0.2478, 0.2469, 0.083], ["Ga", 0.0042, 0.5012, 0.0841], ["Ga", 0.2483, 0.7449, 0.0813], ["Ga", 0.502, 0.0015, 0.0829], ["Ga", 0.748, 0.2467, 0.0831], ["Ga", 0.5067, 0.4981, 0.0819], ["Ga", 0.7451, 0.7506, 0.0829], ["P", 0.1221, 0.371, 0.0435], ["As", 0.3732, 0.1237, 0.0393], ["P", 0.1267, 0.8764, 0.0405], ["As", 0.3737, 0.6121, 0.0375], ["P", 0.6309, 0.3725, 0.0412], ["As", 0.8733, 0.1207, 0.0399], ["P", 0.6228, 0.8761, 0.0416], ["As", 0.8786, 0.6276, 0.0422], ["Ga", 0.9928, 0.2628, 0.001], ["Ga", 0.2648, 0.9764, 0.9977], ["Ga", 0.0184, 0.7395, 0.0004], ["Ga", 0.2175, 0.499, 0.9981], ["Ga", 0.5171, 0.2405, 1.0], ["Ga", 0.7242, 0.0148, 0.999], ["Ga", 0.4899, 0.7631, 0.0015], ["Ga", 0.776, 0.4784, 0.0028], ["O", 0.7205, 0.2201, 0.4629], ["Sc", 0.3569, 0.9679, 0.4891], ["O", 0.2406, 0.8713, 0.792], ["O", 0.4714, 0.305, 0.7322], ["O", 0.621, 0.131, 0.975], ["O", 0.5903, 0.008, 0.7948], ["La", 0.2142, 0.4544, 0.6499], ["O", 0.884, 0.6368, 0.8783], ["O", 0.386, 0.5822, 0.8878], ["O", 0.9613, 0.7737, 0.9503], ["La", 0.0471, 0.9385, 0.7568], ["O", 0.3756, 0.8517, 0.8831], ["La", 0.2585, 0.2673, 0.7473], ["O", 0.4635, 0.2108, 0.6015], ["O", 0.6401, 0.3383, 0.8933], ["La", 0.7716, 0.9926, 0.8305], ["La", 0.7446, 0.4715, 0.8408], ["O", 0.8406, 0.2833, 0.611], ["La", 0.9947, 0.5234, 0.9258], ["La", 0.0085, 0.2307, 0.8432], ["La", 0.763, 0.0023, 0.4831], ["O", 0.2094, 0.9066, 0.5163], ["O", 0.4359, 0.3212, 0.9615], ["O", 0.3677, 0.8909, 0.4321], ["O", 0.8869, 0.3744, 0.9788], ["O", 0.1505, 0.6626, 0.539], ["O", 0.1462, 0.1255, 0.4348], ["O", 0.0527, 0.12, 0.6142], ["O", 0.7702, 0.9535, 0.9512], ["La", 0.866, 0.0818, 0.6473], ["O", 0.4512, 0.7682, 0.7291], ["O", 0.9609, 0.7214, 0.7279], ["O", 0.7417, 0.8099, 0.4598], ["O", 0.1769, 0.3391, 0.5905], ["Sc", 0.6933, 0.8871, 0.5964], ["O", 0.2792, 0.2496, 0.6737], ["La", 0.2694, 0.0051, 0.8515], ["La", 0.3078, 0.7809, 0.563], ["La", 0.5116, 0.7168, 0.8427], ["O", 0.4115, 0.599, 0.5365], ["O", 0.0356, 0.1955, 0.9534], ["O", 0.3795, 0.5945, 0.7982], ["La", 0.4927, 0.2105, 0.6714], ["O", 0.2017, 0.4351, 0.9479], ["La", 0.2527, 0.4949, 0.8432], ["O", 0.8364, 0.8613, 0.6323], ["O", 0.6148, 0.3821, 0.6307], ["O", 0.3797, 0.8706, 0.9785], ["La", 0.8081, 0.3991, 0.5074], ["La", 0.0166, 0.5082, 0.7453], ["O", 0.9958, 0.9712, 0.6908], ["La", 0.1951, 0.0402, 0.6668], ["La", 0.5324, 0.4982, 0.7539], ["La", 0.8395, 0.2434, 0.7612], ["O", 0.1166, 0.6026, 0.799], ["O", 0.3609, 0.1394, 0.513], ["La", 0.7487, 0.7311, 0.746], ["O", 0.8847, 0.1021, 0.8854], ["La", 0.2632, 0.6915, 0.7503], ["O", 0.225, 0.4841, 0.7226], ["O", 0.198, 0.2776, 0.868], ["La", 0.0187, 0.7418, 0.8413], ["La", 0.7482, 0.7388, 0.924], ["O", 0.6087, 0.6159, 0.439], ["La", 0.538, 0.4899, 0.929], ["La", 0.5326, 0.2122, 0.8319], ["La", 0.415, 0.9781, 0.7563], ["La", 0.4128, 0.8053, 0.6601], ["La", 0.7892, 0.2441, 0.9247], ["O", 0.5509, 0.4048, 0.8134], ["O", 0.2289, 0.6968, 0.4583], ["O", 0.1407, 0.6225, 0.8852], ["Sc", 0.6486, 0.2392, 0.5917], ["O", 0.0604, 0.317, 0.7764], ["O", 0.9459, 0.0821, 0.7922], ["O", 0.082, 0.9266, 0.8722], ["O", 0.4245, 0.1108, 0.889], ["Sc", 0.0074, 0.2739, 0.5851], ["O", 0.9115, 0.3728, 0.8831], ["La", 0.6039, 0.7193, 0.5071], ["O", 0.6893, 0.5643, 0.5426], ["O", 0.8625, 0.3945, 0.4367], ["O", 0.7359, 0.5416, 0.9546], ["O", 0.8707, 0.8359, 0.7977], ["O", 0.4521, 0.8605, 0.5217], ["O", 0.6514, 0.6415, 0.7943], ["O", 0.9596, 0.9545, 0.4626], ["O", 0.6341, 0.606, 0.8803], ["O", 0.4304, 0.0155, 0.6888], ["O", 0.5422, 0.0386, 0.4597], ["O", 0.0333, 0.5514, 0.4703], ["La", 0.0593, 0.7752, 0.4907], ["O", 0.6947, 0.5685, 0.7075], ["La", 0.5334, 0.5502, 0.5913], ["O", 0.5364, 0.7183, 0.951], ["La", 0.2819, 0.7191, 0.9264], ["O", 0.7283, 0.8874, 0.539], ["O", 0.2988, 0.9453, 0.6128], ["O", 0.6457, 0.8752, 0.8781], ["O", 0.8336, 0.4464, 0.7737], ["O", 0.3527, 0.1398, 0.8009], ["La", 0.2901, 0.1477, 0.5765], ["La", 0.793, 0.4252, 0.6639], ["La", 0.5145, 0.2443, 0.4825], ["O", 0.135, 0.6361, 0.9808], ["O", 0.3534, 0.6064, 0.6316], ["O", 0.2127, 0.0195, 0.9477], ["O", 0.4182, 0.4217, 0.4557], ["O", 0.0051, 0.5198, 0.6673], ["O", 0.2026, 0.8074, 0.6874], ["La", 0.0019, 0.76, 0.664], ["O", 0.2028, 0.0694, 0.735], ["O", 0.56, 0.764, 0.6069], ["La", 0.9973, 0.9868, 0.9328], ["O", 0.9539, 0.2932, 0.5311], ["La", 0.2461, 0.5257, 0.4979], ["La", 0.5186, 0.9656, 0.9244], ["La", 0.2572, 0.2363, 0.9331], ["O", 0.787, 0.2362, 0.6944], ["O", 0.6397, 0.2899, 0.5364], ["O", 0.7474, 0.2182, 0.8212], ["O", 0.6816, 0.0657, 0.6121]]}, "definitions": "The barrier for holes is the channel's valence edge less the insulator's, and that for electrons is the insulator's conduction edge less the channel's. By our own rule, the glass's valence edge passes over one filled level for every 20 anions, which in oxides usually puts it 0.2 to 0.7 eV under the highest, and with nitrogen can put it further. Its conduction edge passes over up to as many empty levels that are spread over fewer than ten atoms.", "run_times": ["r²SCAN and HSE06 on the channel's crystal in our DFT code (8 atoms): 49 s on 16 vCPUs (AMD EPYC).", "melt, quench and vibrations of the glass with PET-MAD, 6 runs (95 atoms): 1,626 to 1,825 s each on 4 vCPUs (AMD EPYC).", "r²SCAN relaxation of the glass in our DFT code, 6 runs (95 atoms): 167 to 710 s each on 16 vCPUs (AMD EPYC, Intel Xeon).", "levels of the glass in our DFT code, once with HSE06 and twice with dielectric-dependent PBE0, 6 runs (95 atoms): 281 to 521 s each on 16 vCPUs (AMD EPYC).", "melt and quench of the insulator on the channel with PET-MAD, 10 runs (210 atoms): 858 to 1,467 s each on 16 vCPUs (AMD EPYC).", "r²SCAN relaxation of the stack in our DFT code, 10 runs (210 atoms): 253 to 633 s each on 16 vCPUs (AMD EPYC, Intel Xeon)."]}